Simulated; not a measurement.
{"formula": "Hf(HPO4)2·H2O", "space_group": "P2_1/c", "property": "point defect", "of": {"defect": "H vacancy", "site": ["H", "4e", 0.3251, 0.77, 0.3305]}, "method": {"name": "HSE06 supercell at one k-point, with the atoms held where r²SCAN+rVV10 left them after a search in PBEsol, and corrected for its size", "program": "VASP 6.6.1, with our DFT code for the band gap and the permittivities, and pydefect 0.10.1 for the correction", "known_error": "This sort of defect wasn't checked systematically, but donors' levels deeper than 0.1 eV were 0.3 eV from measured ones on average, and anion vacancies' 0.5 eV; it binds localised holes less deeply than our study in r²SCAN, by up to 2 eV in the widest gaps."}, "notes": ["Only the nearest neighbours are listed, so longer bonds may be left out.", "The remaining notes are on the crystal's structure and ground state.", "The gap in r²SCAN+rVV10 is typically 20 to 30% too narrow, by our tests."], "caution": "Some of these results are doubtful; see the notes after them.", "structure": {"cell": {"a": 8.872, "b": 5.125, "c": 16.065, "beta": 111.76}, "sites": [["Hf", "4e", 0.2412, 0.2498, 0.4892], ["H", "4e", 0.16, 0.1012, 0.2437], ["H", "4e", 0.2073, 0.6189, 0.2508], ["H", "4e", 0.3251, 0.77, 0.3305], ["H", "4e", 0.4286, 0.7416, 0.7302], ["P", "4e", -0.0057, 0.7502, 0.3845], ["P", "4e", 0.4779, 0.757, 0.6074], ["O", "4e", 0.0476, 0.0296, 0.9112], ["O", "4e", 0.0933, 0.2416, 0.7207], ["O", "4e", 0.1243, 0.1554, 0.5737], ["O", "4e", 0.138, 0.5642, 0.9068], ["O", "4e", 0.2719, 0.722, 0.7658], ["O", "4e", 0.3336, 0.5785, 0.5622], ["O", "4e", 0.3704, 0.1668, 0.908], ["O", "4e", 0.437, 0.0377, 0.5737], ["O", "4e", 0.4769, 0.2459, 0.7893]], "relaxed_in": "r²SCAN+rVV10", "starting_structure": "a calculated one from the Materials Project"}, "values": {"host_band_gap_eV": 7.67, "stable_charges": null, "transition_levels": [{"charges": "+2/+1", "above_valence_band_eV": null, "below_conduction_band_eV": null}, {"charges": "+1/0", "above_valence_band_eV": null, "below_conduction_band_eV": null}, {"charges": "0/-1", "above_valence_band_eV": 1.51, "below_conduction_band_eV": 6.16}]}, "ground_state": {"method": "r²SCAN+rVV10", "program": "our DFT code", "energy_above_hull_meV_per_atom": 0, "magnetic_order": "none"}, "notes_on_the_results": {"notes": ["Charges from +3 to −1 were calculated, in a supercell of 128 atoms whose images lie 10.2 Å apart. There, at one mean-value k-point, away from Γ, VASP relaxed about 22 defect structures with PBEsol, and then, with r²SCAN+rVV10, the best at each charge that the defect held. A relaxation stops, often at its first step in the second functional, once it is predicted to gain under 4 meV more in the first or 8 meV in the second, and that gain is counted. One that runs out of steps may have up to 50 meV left. The size correction (after Kumagai and Oba) uses a static permittivity of 5.3 to 7.5 by axis. Of three sites it is on the one that is lowest at a charge of −1, by 0.05 and 0.19 eV in PBEsol. Its other charges were started only there, and on another site its levels may differ. Of the four sites that H has, only three were calculated.", "VASP then ran HSE06 on four of the defect's structures and on the perfect cell, with the atoms held. Those are the states that were stable in r²SCAN or might become so, and the hybrid hasn't tested any other charge. The valence-band top is the perfect cell's highest level, moved by r²SCAN's step from its k-point to the true top, and the gap of 7.7 eV is HSE06's by our DFT code. These values leave out spin–orbit coupling, which narrows the ground state's gap by 0.05 eV.", "The study in r²SCAN has these doubts. The closed shell at a charge of +1 came out unstable beside a stable open one, from whose structure it wasn't started. So a lower form or spin of it may have been missed, and its energy and levels aren't settled. By this method a hole also traps itself in the perfect crystal, by 1.36 eV, so no more than the rest of its depth binds it to the defect. The hybrid ran only on its structures, so a level beside a charge of +1 isn't settled here either.", "As the Fermi level rises through the gap, the defect's charge seems to go from +2 to +1, then 0, then −1. (+2/+1) isn't settled, and came out 1.40 eV above the valence-band top and 6.28 eV below the conduction-band bottom. (+1/0) isn't settled, and came out 1.45 eV above the valence-band top and 6.22 eV below the conduction-band bottom. (0/−1) lies 1.51 eV above the valence-band top and 6.16 eV below the conduction-band bottom.", "Counting from the valence-band top, the study from r²SCAN+rVV10's energies, in the same gap, has (+2/0) unsettled at 0.93 eV; (0/−1) at 2.34 eV. That study's energy at a charge of 0 isn't plain r²SCAN's, whose self-interaction tends to spread a carrier. The trapped hole's energy is taken from its orbital, as calculated in the same structure without that carrier. Not all of that study's levels are settled.", "At a charge of −1, its nearest O (at first 0.97 Å away) moves about 0.2 Å outwards. At a charge of 0, with one unpaired electron and 76% of the atoms' spin on one O, one H atom nearby moves 1.2 Å, to lie between two empty sites, and then has 1 O at 0.97 Å. At a charge of +1, one H atom nearby moves 1.9 Å, and then has 1 O at 1.03 Å, and two O have formed a bond of 1.47 Å. At a charge of +2, with one unpaired electron and 95% of the atoms' spin on two O, one H atom nearby moves 1.6 Å away from the site, and then has 1 O at 0.98 Å, while 3 other H atoms move 0.9 to 1.0 Å, and two O have formed a bond of 1.34 Å.", "At a charge of +2, HSE06 leaves a force of 1.2 eV/Å, net of any in the perfect cell, on an atom, so that state might gain up to some tenths of an eV by relaxing. With self-interaction taken out, the study in r²SCAN traps a hole 2.34 eV from the valence-band top, at a charge of 0. Methods can differ by half an eV or more on such a carrier, even on one structure.", "Where this defect's charge is +2, an atom has left its site, or a carrier lies some way off, so the defect has no clear centre. The size correction's point charge is then put at whichever of several places, among the defect's parts, makes the correction largest. One point charge describes so extended a defect only roughly, so that energy and its levels are less sure.", "HSE06 often makes so wide a gap too narrow, by a few tenths of an eV or, in the widest, by over 2 eV, so levels may lie further from one edge or both than is given, and one just inside the true gap may be missed.", "At positive charges the search also started with the atom that has lost its H bonded to a neighbouring one. The sites were compared without such starts, which only the reported one had. Where that left a charge with several likely forms, r²SCAN+rVV10 relaxed each, and chose among them. A lower form that none of the starts leads to isn't ruled out."]}, "run_times": {"this_property": ["Our DFT code, r²SCAN single point, 2 runs (64 atoms): 12 s (18 k-points) and 21 s (60 k-points) on 16 vCPUs (AMD EPYC).", "Our DFT code, r²SCAN single point with band energies, 3 runs (64 atoms): from 10 s (30 k-points, bands at 4 k-points) to 25 s (18 k-points, bands at 21 k-points) on 16 vCPUs (AMD EPYC), summing to 55 s.", "Our DFT code, HSE06 single point with band energies (64 atoms, 8 k-points, bands at 1 k-point): 4.8 min on 16 vCPUs (AMD EPYC).", "Our DFT code, r²SCAN DFPT Γ-point phonons, permittivity and Born charges with their ground state (64 atoms, 18 k-points): 85 min on 16 vCPUs (AMD EPYC).", "pydefect, finite-size charge corrections, 30 runs: 2 to 10 s each on 4 vCPUs, summing to 1.8 min.", "Its runs, timed or not, include those on the perfect crystal, and the semilocal search for the defect's structures."]}}